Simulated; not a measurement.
{"formula": "MgV5Ru6", "space_group": "Immm", "property": "orbital make-up of the electronic states", "method": {"name": "r²SCAN, with Löwdin's projections of the states", "program": "our DFT code", "known_error": "In our tests on 61 crystals, our DFT code and VASP agreed within 0.05 eV on a centre and 1 point on a share nine times in ten, but another choice of orbitals often changes a share by 10 to 60% of itself, and typically moves a centre by 0.1 eV, or by 0.3 for an early metal's d and 0.7 for a metal's p."}, "notes": ["Our DFT code projects the states on free atoms' orbitals, made orthogonal by Löwdin's method, and our own script averages over energy, so counts and shares are approximate.", "A shell's centre is the mean energy of the middle 80% of its filled states, over all its element's atoms, and its marks are the means around their 10% and 90% points. Its count includes its share of the bonds, so a formally empty shell has one too.", "Energies are from the Fermi level, and states are counted down to −12 eV, or −17 for V 3d. A shell may have gaps between its marks, so its centre is a mean and needn't be a level. Weight in a distant band can pull a mark far out, and the centre too.", "Densities of states are of both spins, and are converged to about 5%, except beside narrow peaks and in dips. Those at the Fermi level are averaged over about 0.1 eV, so beside a steep edge they take in its tail.", "The rest of the states lies in shells that aren't named, such as most elements' outer s, or in no orbital, as between the atoms. Most metals' empty p shells aren't projected on, so their neighbours' counts and shares take in part of that weight.", "The remaining notes are on the crystal's structure and ground state.", "r²SCAN can give a metal moments that are too large, or that the real one lacks, and can choose the wrong order."], "structure": {"cell": {"a": 4.245, "b": 6, "c": 12.704}, "sites": [["Mg", "2a", 0, 0, 0], ["V", "2d", 0.5, 0, 0.5], ["V", "4i", 0, 0, 0.3348], ["V", "4j", 0.5, 0, 0.1661], ["Ru", "4h", 0, 0.2452, 0.5], ["Ru", "8l", 0, 0.252, 0.1697]], "relaxed_in": "r²SCAN", "starting_structure": "a calculated one from the Alexandria database"}, "values": {"filled_shells": {"V 3d": {"electrons_per_atom": 3.8, "centre_eV": -2.82, "lower_mark_eV": -4.9, "upper_mark_eV": -0.5}, "Ru 4d": {"electrons_per_atom": 7.4, "centre_eV": -3.39, "lower_mark_eV": -5.1, "upper_mark_eV": -1.6}}, "states_at_the_fermi_level_per_eV_per_atom": 0.78, "mean_states_per_eV_per_atom_in_ranges_from_the_fermi_level": {"−1.5 to 0 eV": 0.55, "−0.3 to 0 eV": 0.65, "0 to 0.3 eV": 0.97, "0 to 1.5 eV": 1.75}, "shares_at_the_fermi_level_percent": {"V 3d": 67, "Ru 4d": 26, "the rest": 6}, "states_at_the_fermi_level_per_eV_per_atom_of_its_element": {"V 3d": 1.26, "Ru 4d": 0.41}}, "ground_state": {"method": "r²SCAN", "program": "our DFT code", "energy_above_hull_meV_per_atom": 19, "magnetic_order": "ferromagnetic"}, "repeats": [{"of": "the analysis of the shells", "report": ["Our own script projected VASP's r²SCAN states of our DFT code's structure on free atoms' orbitals, made orthogonal by Löwdin's method, so counts and shares are approximate.", "Filled states per atom, of the shells that this analysis covers, with their centre, and in brackets their mean energies around the 10% and the 90% mark: V 3d, 3.8 electrons at −2.83 eV (−4.93 to −0.52); Ru 4d, 7.4 electrons at −3.39 eV (−5.10 to −1.57).", "Energies are from the Fermi level, and states are counted down to −12 eV, or −17 for V 3d. A shell may have gaps between its marks, and a little weight in a distant band can pull either one far out."]}, {"of": "the analysis of the Fermi level", "report": ["Our own script projected VASP's r²SCAN states of our DFT code's structure on free atoms' orbitals, made orthogonal by Löwdin's method, so counts and shares are approximate.", "States at the Fermi level, per eV and per atom of each element: V 3d 1.220 and Ru 4d 0.400. So the states there are 67% V 3d, 26% Ru 4d and 6% in other orbitals.", "All the states, of both spins, per eV and atom: 0.754 at the Fermi level. Below it they average 0.657 over 0.3 eV and 0.553 over 1.5 eV, and above it 0.964 and 1.748.", "Within 1.5 eV of the Fermi level, and averaged over about 0.1 eV, that density is highest (2.28) at +0.75 eV. It is lowest (0.24) at −0.65 eV."]}], "notes_on_the_results": {"notes": ["Within 1.5 eV of the Fermi level the density of states, per eV and atom and averaged over about 0.1 eV, is highest (2.28) at +0.75 eV. Within 1.5 eV of the Fermi level it is lowest (0.24) at −0.65 eV."]}, "run_times": {"this_property": ["Our DFT code, r²SCAN single point with density of states (12 atoms, 9×9×9 k-mesh, 16×16×16 k-mesh for the density of states, spin-polarised): 2.8 min on 16 vCPUs (AMD EPYC)."]}}